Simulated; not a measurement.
{"formula": "Sc3Ni2IrAl3", "space_group": "P-62m", "property": "plasma frequency and Fermi velocity", "method": {"name": "r²SCAN", "program": "The DFT code and BoltzTraP2 26.3.1", "known_error": "In our tests on 28 metals, its plasma frequencies missed the measured ones by 13% in the median and were mostly too high, most of all in the magnets Fe and FeSn, at 1.7 and 2.6 times the measured."}, "notes": ["BoltzTraP2 interpolated the bands from 312 irreducible k-points. The sums over the Fermi surface are at 300 K, without spin–orbit coupling. The plasma frequency is Drude's, unscreened. All electrons are taken to have one mean free path λ, which isn't calculated. Correlations that make electrons heavier are left out."], "structure": {"cell": {"a": 6.643, "c": 3.872}, "sites": [["Sc", "3f", 0.4162, 0, 0], ["Ni", "2d", "1/3", "2/3", 0.5], ["Ir", "1a", 0, 0, 0], ["Al", "3g", 0.7497, 0, 0.5]], "relaxed_in": "r²SCAN", "starting_structure": "a calculated one from the Open Quantum Materials Database"}, "values": {"plasma_frequency_eV": 3.59, "rms_fermi_velocity_1e5_m_per_s": 3.26, "resistivity_times_mean_free_path_1e-16_ohm_m2": 13.3, "lowest_plasma_frequency_eV": 2.4, "highest_plasma_frequency_eV": 5.21, "resistivity_times_mean_free_path_along_best_axis_1e-16_ohm_m2": 6.63, "resistivity_times_mean_free_path_along_worst_axis_1e-16_ohm_m2": 26.9}, "ground_state": {"method": "r²SCAN", "program": "dft", "energy_above_hull_meV_per_atom": 77, "magnetic_order": "none"}, "notes_on_the_results": {"notes": ["The plasma frequency is 2.40 eV in the ab plane and 5.21 along c, with a root mean square of 3.59. On their own k-mesh, these sums have 0.76 states per eV and atom at the Fermi level.", "The resistivity times λ is 26.9 × 10⁻¹⁶ Ω m² in the ab plane and 6.63 along c, with a harmonic mean of 13.3."]}, "run_times": {"this_property": ["r²SCAN single point with band energies, 2 runs (9 atoms, 360 k-points): 15 s (bands at 56 k-points) and 20 s (bands at 126 k-points) on 4 vCPUs (AMD EPYC).", "r²SCAN single point with band energies, 3 runs (9 atoms, 360 k-points): from 11 s (bands at 312 k-points) to 19 s (bands at 320 k-points) on 16 vCPUs (AMD EPYC), summing to 49 s.", "BoltzTraP2, band interpolation and Boltzmann transport, 3 runs (9 atoms, 7 bands): from 3 s (56 irreducible k-points) to 4 s (312 irreducible k-points) on 4 vCPUs (AMD EPYC), summing to 11 s.", "Together these used 16 vCPU-minutes."]}}